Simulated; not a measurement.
{"material": "monolayer BiOCl on Ag(110)", "family": "contacts to monolayer semiconductors", "design": {"channel": "BiOCl", "contact": "Ag", "face": "(110)"}, "system": "monolayer BiOCl on Ag(110)", "channel": "BiOCl", "contact": "Ag", "contact_structure": "fcc", "contact_face": "(110)", "method": "One unstrained sheet on a slab of the contact, relaxed in r²SCAN+rVV10 by our DFT code, with 0.1 eV of Gaussian smearing, from a structure that the learned potential PET-MAD had chosen and relaxed. The Fermi level and the electrostatic potential are from r²SCAN+rVV10 single points in our DFT code. The work of separation is from r²SCAN+rVV10 single points on the whole and its two parts, in our DFT code. The free sheet's HSE06 band edges, from our DFT code, with spin–orbit shifts from HSE06 runs with and without the coupling in our DFT code, are placed by the electrostatic potential at the sheet's innermost atoms. The values are the cells' weighted mean. The sheet can shift the work function even of this contact's underside, so that is taken from a single point on each bare slab, with the contact's atoms left in place, in r²SCAN+rVV10 in our DFT code. The change in the vacuum level is counted from that bare underside too, so it includes any change that the sheet makes by moving the contact's top atoms. The check against measurements used spin–orbit shifts from r²SCAN+rVV10 in VASP, and wasn't repeated with the shifts that are used here.", "check_against_measurements": {"summary": "Against published spectra of 18 monolayers on clean conductors (such as those of Bruix et al.), hole barriers were 0.20 eV off (root mean square, and 0.64 at worst), and the change from one channel to another 0.13 eV off, while three monolayer transistors' electron barriers (Xing et al. and Liu et al.) were 0.16 to 0.63 eV under the calculated ones. The change from one contact to another is much less sure: in those spectra it was 0.23 eV off, no better than predicting no change (0.20), and in devices, mostly of thicker flakes that were calculated as one sheet, it was 0.34 eV off against 0.42, a gain that rests on one laboratory's series, with only 5 of 14 large calculated changes measured at half their size or more. One more measured contact gave no result, as its relaxation didn't settle. A later comparison, with one spectrum each of MoSSe, WSSe, PtTe₂, phosphorene, arsenene and PbI₂ (such as that of Sakano et al.), was worse: their hole barriers were 0.38 eV off (0.73 for phosphorene), and a change of channel 0.41 eV, against 0.73 for predicting none. Beyond those, only the dichalcogenides of Mo and W, PtSe₂, InSe and GaSe were compared. The other properties, the metallic compounds and most of the other contacts weren't.", "properties": {"electron barrier": {"bar": "missed, with an error of 0.23 eV in a change of contact in spectra, against 0.20 for predicting no change, though it met the bar in devices and, over all the spectra, for a change of channel", "least_change_taken_as_resolved": "0.45 eV"}, "hole barrier": {"bar": "missed, with an error of 0.23 eV in a change of contact in spectra, against 0.20 for predicting no change, though it met the bar in devices and, over all the spectra, for a change of channel", "least_change_taken_as_resolved": "0.45 eV"}}, "failed": {"a barrier's change between two contacts, against spectra": "an error in a change of 0.23 eV, against a bar of 0.40 and 0.20 for predicting no change, though it beat that against devices"}}, "limits": "This is an ideal, clean and static contact to an undoped sheet, unlike a metal that is evaporated straight onto one. The free sheet's edges are moved rigidly, which leaves out the contact's screening of the gap and the mixing of their states. Barriers read from transistors can be far lower. Only pure Fe, Co and Ni have spin, and no charge density wave is looked for, though a contact's free top layer can relax into one. A thin slab's work function and the change in its vacuum level swing with its thickness, and the sheet can settle differently on each slab. Here the two slabs' changes are 0.05 eV apart (1.2% of the work function).", "caution": "Some of these results are doubtful; see the notes after them.", "definitions": "The electron barrier is the sheet's conduction edge less the Fermi level, and the hole barrier the Fermi level less its valence edge. The spacing is between the two facing planes of atoms. The work of separation parts the two without letting either relax.", "free_sheet": {"structure": "matlockite type", "lattice_A": [3.851, 3.851], "ionisation_energy_eV": 8.152, "electron_affinity_eV": 4.731}, "values": {"electron_barrier_eV": -0.528, "hole_barrier_eV": 3.95, "work_function_of_slab_underside_eV": 4.162, "vacuum_level_change_on_adding_sheet_eV": 0.089, "rigid_work_of_separation_J_per_m2": 0.434, "spacing_between_outer_planes_A": 2.553}, "cells": [{"contact_thickness": "6 planes", "contact_strains": [0.037, -0.0435], "area_A2": 163.17, "weight": 0.5, "values": {"electron_barrier_eV": -0.51, "hole_barrier_eV": 3.932, "work_function_of_slab_underside_eV": 4.215, "vacuum_level_change_on_adding_sheet_eV": 0.064, "rigid_work_of_separation_J_per_m2": 0.438, "spacing_between_outer_planes_A": 2.538}, "largest_force_eV_per_A": 0.014, "structure_from_learned_potential": {"cell_A": [[3.851, 11.554, 0.0], [-11.554, 7.703, 0.0], [0.0, 0.0, 29.187]], "symbols": ["Bi", "Cl", "Bi", "O", "O", "Cl", "Bi", "Cl", "Bi", "O", "O", "Cl", "Bi", "Cl", "Bi", "O", "O", "Cl", "Bi", "Cl", "Bi", "O", "O", "Cl", "Bi", "Cl", "Bi", "O", "O", "Cl", "Bi", "Cl", "Bi", "O", "O", "Cl", "Bi", "Cl", "Bi", "O", "O", "Cl", "Bi", "Cl", "Bi", "O", "O", "Cl", "Bi", "Cl", "Bi", "O", "O", "Cl", "Bi", "Cl", "Bi", "O", "O", "Cl", "Bi", "Cl", "Bi", "O", "O", "Cl", "Ag", "Ag", "Ag", "Ag", "Ag", "Ag", "Ag", "Ag", "Ag", "Ag", "Ag", "Ag", "Ag", "Ag", "Ag", "Ag", "Ag", "Ag", "Ag", "Ag", "Ag", "Ag", "Ag", "Ag", "Ag", "Ag", "Ag", "Ag", "Ag", "Ag", "Ag", "Ag", "Ag", "Ag", "Ag", "Ag", "Ag", "Ag", "Ag", "Ag", "Ag", "Ag", "Ag", "Ag", "Ag", "Ag", "Ag", "Ag", "Ag", "Ag", "Ag", "Ag", "Ag", "Ag", "Ag", "Ag", "Ag", "Ag", "Ag", "Ag", "Ag", "Ag", "Ag", "Ag", "Ag", "Ag", "Ag", "Ag", "Ag", "Ag", "Ag", "Ag", "Ag", "Ag", "Ag", "Ag", "Ag", "Ag", "Ag", "Ag", "Ag", "Ag", "Ag", "Ag"], "positions_A": [[-12.594, 20.42, 20.805], [-10.664, 22.349, 22.184], [-10.669, 22.354, 18.291], [-12.592, 22.35, 19.527], [-10.663, 20.417, 19.523], [-12.595, 20.417, 16.856], [-12.588, 24.273, 20.814], [-10.665, 26.198, 22.187], [-10.666, 26.198, 18.287], [-12.589, 26.195, 19.52], [-10.665, 24.275, 19.523], [-12.586, 24.232, 16.774], [-12.596, 28.122, 20.813], [-10.663, 30.044, 22.186], [-10.663, 30.031, 18.292], [-12.59, 30.043, 19.527], [-10.664, 28.117, 19.526], [-12.57, 28.12, 16.768], [-8.74, 16.57, 20.82], [-6.811, 18.493, 22.188], [-6.815, 18.478, 18.288], [-8.738, 18.491, 19.527], [-6.813, 16.57, 19.53], [-8.725, 16.547, 16.78], [-8.744, 20.42, 20.807], [-6.811, 22.348, 22.184], [-6.814, 22.345, 18.295], [-8.739, 22.348, 19.526], [-6.816, 20.418, 19.521], [-8.737, 20.429, 16.762], [-8.736, 24.272, 20.81], [-6.813, 26.199, 22.187], [-6.815, 26.208, 18.295], [-8.741, 26.2, 19.523], [-6.813, 24.276, 19.525], [-8.742, 24.272, 16.784], [-8.743, 28.122, 20.819], [-6.813, 30.044, 22.187], [-6.813, 30.036, 18.294], [-8.738, 30.042, 19.528], [-6.814, 28.121, 19.531], [-8.734, 28.152, 16.762], [-4.888, 12.716, 20.806], [-2.96, 14.648, 22.186], [-2.968, 14.652, 18.295], [-4.889, 14.647, 19.529], [-2.964, 12.717, 19.523], [-4.883, 12.706, 16.781], [-4.887, 16.569, 20.818], [-2.96, 18.494, 22.186], [-2.963, 18.491, 18.292], [-4.888, 18.492, 19.522], [-2.962, 16.573, 19.528], [-4.91, 16.578, 16.772], [-4.895, 20.419, 20.809], [-2.962, 22.34, 22.184], [-2.962, 22.34, 18.292], [-4.887, 22.344, 19.527], [-2.962, 20.413, 19.525], [-4.895, 20.43, 16.812], [-4.884, 24.273, 20.808], [-2.962, 26.202, 22.188], [-2.965, 26.213, 18.289], [-4.887, 26.201, 19.527], [-2.959, 24.27, 19.521], [-4.871, 24.263, 16.828], [0.012, -0.01, 14.284], [-1.099, 2.761, 14.282], [1.373, 7.164, 14.258], [-2.217, 5.521, 14.3], [-5.784, 3.87, 14.276], [0.275, 9.897, 14.285], [-3.298, 8.257, 14.315], [-6.876, 6.61, 14.256], [-0.81, 12.659, 14.238], [-4.402, 11.001, 14.286], [-7.95, 9.361, 14.267], [-5.516, 13.779, 14.276], [-9.1, 12.096, 14.251], [-6.609, 16.516, 14.322], [-9.224, 7.146, 12.875], [-10.313, 9.901, 12.872], [-7.832, 14.32, 12.873], [0.127, 4.951, 12.868], [-3.432, 3.313, 12.876], [2.623, 9.363, 12.874], [-0.978, 7.696, 12.874], [-4.524, 6.07, 12.871], [1.516, 12.094, 12.866], [-2.068, 10.45, 12.876], [-5.63, 8.808, 12.863], [-3.163, 13.214, 12.876], [-6.741, 11.556, 12.871], [-4.274, 15.952, 12.872], [-6.878, 6.602, 11.375], [-7.978, 9.354, 11.375], [-5.502, 13.755, 11.375], [-9.078, 12.105, 11.375], [-1.1, 2.751, 11.375], [-6.602, 16.506, 11.375], [1.376, 7.153, 11.375], [-2.201, 5.502, 11.375], [0.0, 0.0, 11.375], [0.275, 9.904, 11.375], [-3.301, 8.253, 11.375], [-0.825, 12.655, 11.375], [-4.402, 11.004, 11.375], [-5.777, 3.852, 11.375], [-4.539, 6.052, 9.897], [-5.64, 8.803, 9.897], [-3.164, 13.205, 9.897], [-6.74, 11.554, 9.897], [-10.316, 9.904, 9.897], [-4.264, 15.956, 9.897], [-7.84, 14.306, 9.897], [0.138, 4.952, 9.897], [-9.216, 7.153, 9.897], [2.614, 9.354, 9.897], [-0.963, 7.703, 9.897], [1.513, 12.105, 9.897], [-2.063, 10.454, 9.897], [-3.439, 3.301, 9.897], [-2.201, 5.502, 8.382], [-3.301, 8.253, 8.382], [-0.825, 12.655, 8.382], [-4.402, 11.004, 8.382], [-7.978, 9.354, 8.382], [-5.777, 3.852, 8.382], [-5.502, 13.755, 8.382], [-9.078, 12.105, 8.382], [-6.878, 6.602, 8.382], [-6.602, 16.506, 8.382], [1.376, 7.153, 8.382], [0.0, 0.0, 8.382], [0.275, 9.904, 8.382], [-1.1, 2.751, 8.382], [0.138, 4.952, 7.0], [-0.963, 7.703, 7.0], [1.513, 12.105, 7.0], [-2.063, 10.454, 7.0], [-5.64, 8.803, 7.0], [-3.439, 3.301, 7.0], [-3.164, 13.205, 7.0], [-6.74, 11.554, 7.0], [-4.539, 6.052, 7.0], [-4.264, 15.956, 7.0], [-7.84, 14.306, 7.0], [-9.216, 7.153, 7.0], [2.614, 9.354, 7.0], [-10.316, 9.904, 7.0]]}, "structure_after_dft": {"cell_A": [[3.851, 11.554, 0.0], [-11.554, 7.703, 0.0], [0.0, 0.0, 29.187]], "symbols": ["Bi", "Cl", "Bi", "O", "O", "Cl", "Bi", "Cl", "Bi", "O", "O", "Cl", "Bi", "Cl", "Bi", "O", "O", "Cl", "Bi", "Cl", "Bi", "O", "O", "Cl", "Bi", "Cl", "Bi", "O", "O", "Cl", "Bi", "Cl", "Bi", "O", "O", "Cl", "Bi", "Cl", "Bi", "O", "O", "Cl", "Bi", "Cl", "Bi", "O", "O", "Cl", "Bi", "Cl", "Bi", "O", "O", "Cl", "Bi", "Cl", "Bi", "O", "O", "Cl", "Bi", "Cl", "Bi", "O", "O", "Cl", "Ag", "Ag", "Ag", "Ag", "Ag", "Ag", "Ag", "Ag", "Ag", "Ag", "Ag", "Ag", "Ag", "Ag", "Ag", "Ag", "Ag", "Ag", "Ag", "Ag", "Ag", "Ag", "Ag", "Ag", "Ag", "Ag", "Ag", "Ag", "Ag", "Ag", "Ag", "Ag", "Ag", "Ag", "Ag", "Ag", "Ag", "Ag", "Ag", "Ag", "Ag", "Ag", "Ag", "Ag", "Ag", "Ag", "Ag", "Ag", "Ag", "Ag", "Ag", "Ag", "Ag", "Ag", "Ag", "Ag", "Ag", "Ag", "Ag", "Ag", "Ag", "Ag", "Ag", "Ag", "Ag", "Ag", "Ag", "Ag", "Ag", "Ag", "Ag", "Ag", "Ag", "Ag", "Ag", "Ag", "Ag", "Ag", "Ag", "Ag", "Ag", "Ag", "Ag", "Ag"], "positions_A": [[-12.591, 20.418, 20.735], [-10.665, 22.348, 22.116], [-10.666, 22.351, 18.225], [-12.592, 22.345, 19.467], [-10.662, 20.419, 19.466], [-12.594, 20.419, 16.849], [-12.588, 24.271, 20.736], [-10.666, 26.196, 22.116], [-10.665, 26.198, 18.208], [-12.589, 26.192, 19.455], [-10.664, 24.268, 19.461], [-12.59, 24.236, 16.776], [-12.594, 28.117, 20.736], [-10.665, 30.041, 22.117], [-10.662, 30.034, 18.222], [-12.59, 30.045, 19.467], [-10.664, 28.121, 19.461], [-12.581, 28.123, 16.781], [-8.739, 16.566, 20.74], [-6.813, 18.49, 22.117], [-6.814, 18.481, 18.212], [-8.738, 18.492, 19.464], [-6.813, 16.566, 19.464], [-8.734, 16.548, 16.785], [-8.741, 20.417, 20.738], [-6.814, 22.346, 22.118], [-6.814, 22.342, 18.226], [-8.739, 22.345, 19.468], [-6.816, 20.421, 19.463], [-8.737, 20.431, 16.764], [-8.736, 24.273, 20.736], [-6.814, 26.198, 22.117], [-6.814, 26.205, 18.214], [-8.741, 26.199, 19.459], [-6.813, 24.269, 19.465], [-8.742, 24.27, 16.79], [-8.74, 28.12, 20.739], [-6.812, 30.043, 22.118], [-6.808, 30.038, 18.218], [-8.737, 30.044, 19.466], [-6.813, 28.122, 19.463], [-8.737, 28.146, 16.772], [-4.886, 12.716, 20.739], [-2.962, 14.646, 22.118], [-2.968, 14.649, 18.223], [-4.889, 14.643, 19.468], [-2.965, 12.715, 19.466], [-4.89, 12.713, 16.776], [-4.885, 16.57, 20.739], [-2.96, 18.492, 22.116], [-2.961, 18.49, 18.208], [-4.889, 18.492, 19.458], [-2.962, 16.566, 19.461], [-4.898, 16.576, 16.781], [-4.891, 20.416, 20.735], [-2.96, 22.338, 22.118], [-2.958, 22.341, 18.226], [-4.887, 22.343, 19.469], [-2.962, 20.418, 19.462], [-4.897, 20.432, 16.81], [-4.885, 24.27, 20.736], [-2.962, 26.201, 22.118], [-2.963, 26.207, 18.218], [-4.886, 26.195, 19.463], [-2.959, 24.267, 19.466], [-4.876, 24.257, 16.822], [0.011, -0.027, 14.26], [-1.102, 2.755, 14.243], [1.368, 7.158, 14.249], [-2.216, 5.522, 14.27], [-5.786, 3.86, 14.254], [0.283, 9.9, 14.264], [-3.297, 8.239, 14.282], [-6.875, 6.611, 14.251], [-0.816, 12.651, 14.217], [-4.395, 10.993, 14.246], [-7.958, 9.354, 14.244], [-5.513, 13.782, 14.249], [-9.092, 12.098, 14.228], [-6.607, 16.511, 14.291], [-9.221, 7.146, 12.885], [-10.318, 9.901, 12.884], [-7.836, 14.317, 12.884], [0.13, 4.953, 12.881], [-3.435, 3.308, 12.883], [2.617, 9.354, 12.887], [-0.97, 7.701, 12.885], [-4.533, 6.062, 12.883], [1.518, 12.093, 12.88], [-2.067, 10.447, 12.885], [-5.634, 8.802, 12.88], [-3.166, 13.214, 12.884], [-6.738, 11.552, 12.883], [-4.267, 15.958, 12.886], [-6.878, 6.602, 11.395], [-7.978, 9.354, 11.395], [-5.502, 13.755, 11.395], [-9.078, 12.105, 11.395], [-1.1, 2.751, 11.395], [-6.602, 16.506, 11.395], [1.376, 7.153, 11.395], [-2.201, 5.502, 11.395], [0.0, 0.0, 11.395], [0.275, 9.904, 11.395], [-3.301, 8.253, 11.395], [-0.825, 12.655, 11.395], [-4.402, 11.004, 11.395], [-5.777, 3.852, 11.395], [-4.539, 6.052, 9.962], [-5.64, 8.803, 9.962], [-3.164, 13.205, 9.962], [-6.74, 11.554, 9.962], [-10.316, 9.904, 9.962], [-4.264, 15.956, 9.962], [-7.84, 14.306, 9.962], [0.138, 4.952, 9.962], [-9.216, 7.153, 9.962], [2.614, 9.354, 9.962], [-0.963, 7.703, 9.962], [1.513, 12.105, 9.962], [-2.063, 10.454, 9.962], [-3.439, 3.301, 9.962], [-2.201, 5.502, 8.463], [-3.301, 8.253, 8.463], [-0.825, 12.655, 8.463], [-4.402, 11.004, 8.463], [-7.978, 9.354, 8.463], [-5.777, 3.852, 8.463], [-5.502, 13.755, 8.463], [-9.078, 12.105, 8.463], [-6.878, 6.602, 8.463], [-6.602, 16.506, 8.463], [1.376, 7.153, 8.463], [0.0, 0.0, 8.463], [0.275, 9.904, 8.463], [-1.1, 2.751, 8.463], [0.138, 4.952, 7.102], [-0.963, 7.703, 7.102], [1.513, 12.105, 7.102], [-2.063, 10.454, 7.102], [-5.64, 8.803, 7.102], [-3.439, 3.301, 7.102], [-3.164, 13.205, 7.102], [-6.74, 11.554, 7.102], [-4.539, 6.052, 7.102], [-4.264, 15.956, 7.102], [-7.84, 14.306, 7.102], [-9.216, 7.153, 7.102], [2.614, 9.354, 7.102], [-10.316, 9.904, 7.102]]}}, {"contact_thickness": "7 planes", "contact_strains": [0.037, -0.0435], "area_A2": 163.17, "weight": 0.5, "values": {"electron_barrier_eV": -0.546, "hole_barrier_eV": 3.968, "work_function_of_slab_underside_eV": 4.109, "vacuum_level_change_on_adding_sheet_eV": 0.114, "rigid_work_of_separation_J_per_m2": 0.431, "spacing_between_outer_planes_A": 2.568}, "largest_force_eV_per_A": 0.008, "structure_from_learned_potential": {"cell_A": [[3.851, 11.554, 0.0], [-11.554, 7.703, 0.0], [0.0, 0.0, 30.665]], "symbols": ["Bi", "Cl", "Bi", "O", "O", "Cl", "Bi", "Cl", "Bi", "O", "O", "Cl", "Bi", "Cl", "Bi", "O", "O", "Cl", "Bi", "Cl", "Bi", "O", "O", "Cl", "Bi", "Cl", "Bi", "O", "O", "Cl", "Bi", "Cl", "Bi", "O", "O", "Cl", "Bi", "Cl", "Bi", "O", "O", "Cl", "Bi", "Cl", "Bi", "O", "O", "Cl", "Bi", "Cl", "Bi", "O", "O", "Cl", "Bi", "Cl", "Bi", "O", "O", "Cl", "Bi", "Cl", "Bi", "O", "O", "Cl", "Ag", "Ag", "Ag", "Ag", "Ag", "Ag", "Ag", "Ag", "Ag", "Ag", "Ag", "Ag", "Ag", "Ag", "Ag", "Ag", "Ag", "Ag", "Ag", "Ag", "Ag", "Ag", "Ag", "Ag", "Ag", "Ag", "Ag", "Ag", "Ag", "Ag", "Ag", "Ag", "Ag", "Ag", "Ag", "Ag", "Ag", "Ag", "Ag", "Ag", "Ag", "Ag", "Ag", "Ag", "Ag", "Ag", "Ag", "Ag", "Ag", "Ag", "Ag", "Ag", "Ag", "Ag", "Ag", "Ag", "Ag", "Ag", "Ag", "Ag", "Ag", "Ag", "Ag", "Ag", "Ag", "Ag", "Ag", "Ag", "Ag", "Ag", "Ag", "Ag", "Ag", "Ag", "Ag", "Ag", "Ag", "Ag", "Ag", "Ag", "Ag", "Ag", "Ag", "Ag", "Ag", "Ag", "Ag", "Ag", "Ag", "Ag", "Ag", "Ag", "Ag", "Ag", "Ag", "Ag", "Ag", "Ag"], "positions_A": [[-12.591, 20.413, 22.283], [-10.662, 22.343, 23.66], [-10.667, 22.346, 19.768], [-12.589, 22.342, 21.004], [-10.661, 20.41, 21.0], [-12.592, 20.409, 18.332], [-12.585, 24.266, 22.291], [-10.662, 26.19, 23.664], [-10.662, 26.191, 19.763], [-12.586, 26.188, 20.996], [-10.662, 24.268, 20.999], [-12.583, 24.222, 18.253], [-12.593, 28.114, 22.29], [-10.66, 30.036, 23.662], [-10.66, 30.024, 19.769], [-12.587, 30.035, 21.004], [-10.661, 28.109, 21.003], [-12.568, 28.113, 18.247], [-8.737, 16.563, 22.298], [-6.808, 18.486, 23.665], [-6.812, 18.471, 19.765], [-8.735, 18.483, 21.004], [-6.81, 16.563, 21.007], [-8.722, 16.538, 18.258], [-8.741, 20.413, 22.284], [-6.808, 22.341, 23.66], [-6.811, 22.338, 19.772], [-8.736, 22.34, 21.003], [-6.813, 20.411, 20.998], [-8.735, 20.422, 18.242], [-8.733, 24.265, 22.288], [-6.81, 26.192, 23.664], [-6.811, 26.2, 19.772], [-8.738, 26.193, 20.999], [-6.809, 24.269, 21.002], [-8.738, 24.265, 18.262], [-8.74, 28.114, 22.296], [-6.81, 30.037, 23.664], [-6.811, 30.028, 19.771], [-8.735, 30.035, 21.005], [-6.811, 28.113, 21.009], [-8.73, 28.147, 18.241], [-4.885, 12.709, 22.283], [-2.956, 14.642, 23.663], [-2.965, 14.644, 19.772], [-4.886, 14.64, 21.007], [-2.961, 12.71, 21.0], [-4.88, 12.698, 18.26], [-4.884, 16.562, 22.296], [-2.957, 18.487, 23.663], [-2.961, 18.483, 19.768], [-4.886, 18.484, 20.998], [-2.96, 16.566, 21.004], [-4.906, 16.571, 18.252], [-4.892, 20.411, 22.287], [-2.959, 22.331, 23.661], [-2.959, 22.333, 19.769], [-4.884, 22.336, 21.004], [-2.96, 20.405, 21.001], [-4.892, 20.424, 18.288], [-4.881, 24.266, 22.286], [-2.959, 26.194, 23.665], [-2.962, 26.205, 19.767], [-4.883, 26.193, 21.004], [-2.956, 24.262, 20.998], [-4.868, 24.255, 18.303], [0.011, -0.012, 15.764], [-1.098, 2.76, 15.761], [1.371, 7.162, 15.739], [-2.216, 5.52, 15.78], [-5.785, 3.869, 15.754], [0.277, 9.897, 15.764], [-3.298, 8.257, 15.796], [-6.874, 6.611, 15.736], [-0.81, 12.659, 15.719], [-4.403, 11.001, 15.766], [-7.949, 9.361, 15.747], [-5.514, 13.779, 15.757], [-9.101, 12.095, 15.731], [-6.611, 16.514, 15.803], [-9.224, 7.145, 14.358], [-10.312, 9.9, 14.353], [-7.833, 14.318, 14.355], [0.126, 4.95, 14.349], [-3.432, 3.312, 14.357], [2.622, 9.362, 14.355], [-0.979, 7.696, 14.356], [-4.524, 6.069, 14.352], [1.516, 12.095, 14.348], [-2.068, 10.451, 14.358], [-5.629, 8.809, 14.344], [-3.163, 13.212, 14.357], [-6.742, 11.557, 14.352], [-4.276, 15.952, 14.354], [-6.878, 6.602, 12.86], [-7.978, 9.354, 12.86], [-5.502, 13.755, 12.86], [-9.078, 12.105, 12.86], [-1.1, 2.751, 12.86], [-6.602, 16.506, 12.86], [1.376, 7.153, 12.86], [-2.201, 5.502, 12.86], [0.0, 0.0, 12.86], [0.275, 9.904, 12.86], [-3.301, 8.253, 12.86], [-0.825, 12.655, 12.86], [-4.402, 11.004, 12.86], [-5.777, 3.852, 12.86], [-4.539, 6.052, 11.367], [-5.64, 8.803, 11.367], [-3.164, 13.205, 11.367], [-6.74, 11.554, 11.367], [-10.316, 9.904, 11.367], [-4.264, 15.956, 11.367], [-7.84, 14.306, 11.367], [0.138, 4.952, 11.367], [-9.216, 7.153, 11.367], [2.614, 9.354, 11.367], [-0.963, 7.703, 11.367], [1.513, 12.105, 11.367], [-2.063, 10.454, 11.367], [-3.439, 3.301, 11.367], [-2.201, 5.502, 9.9], [-3.301, 8.253, 9.9], [-0.825, 12.655, 9.9], [-4.402, 11.004, 9.9], [-7.978, 9.354, 9.9], [-5.777, 3.852, 9.9], [-5.502, 13.755, 9.9], [-9.078, 12.105, 9.9], [-6.878, 6.602, 9.9], [-6.602, 16.506, 9.9], [1.376, 7.153, 9.9], [0.0, 0.0, 9.9], [0.275, 9.904, 9.9], [-1.1, 2.751, 9.9], [0.138, 4.952, 8.373], [-0.963, 7.703, 8.373], [1.513, 12.105, 8.373], [-2.063, 10.454, 8.373], [-5.64, 8.803, 8.373], [-3.439, 3.301, 8.373], [-3.164, 13.205, 8.373], [-6.74, 11.554, 8.373], [-4.539, 6.052, 8.373], [-4.264, 15.956, 8.373], [-7.84, 14.306, 8.373], [-9.216, 7.153, 8.373], [2.614, 9.354, 8.373], [-10.316, 9.904, 8.373], [-9.078, 12.105, 7.0], [1.376, 7.153, 7.0], [0.0, 0.0, 7.0], [0.275, 9.904, 7.0], [-3.301, 8.253, 7.0], [-1.1, 2.751, 7.0], [-0.825, 12.655, 7.0], [-4.402, 11.004, 7.0], [-2.201, 5.502, 7.0], [-5.777, 3.852, 7.0], [-5.502, 13.755, 7.0], [-6.878, 6.602, 7.0], [-6.602, 16.506, 7.0], [-7.978, 9.354, 7.0]]}, "structure_after_dft": {"cell_A": [[3.851, 11.554, 0.0], [-11.554, 7.703, 0.0], [0.0, 0.0, 30.665]], "symbols": ["Bi", "Cl", "Bi", "O", "O", "Cl", "Bi", "Cl", "Bi", "O", "O", "Cl", "Bi", "Cl", "Bi", "O", "O", "Cl", "Bi", "Cl", "Bi", "O", "O", "Cl", "Bi", "Cl", "Bi", "O", "O", "Cl", "Bi", "Cl", "Bi", "O", "O", "Cl", "Bi", "Cl", "Bi", "O", "O", "Cl", "Bi", "Cl", "Bi", "O", "O", "Cl", "Bi", "Cl", "Bi", "O", "O", "Cl", "Bi", "Cl", "Bi", "O", "O", "Cl", "Bi", "Cl", "Bi", "O", "O", "Cl", "Ag", "Ag", "Ag", "Ag", "Ag", "Ag", "Ag", "Ag", "Ag", "Ag", "Ag", "Ag", "Ag", "Ag", "Ag", "Ag", "Ag", "Ag", "Ag", "Ag", "Ag", "Ag", "Ag", "Ag", "Ag", "Ag", "Ag", "Ag", "Ag", "Ag", "Ag", "Ag", "Ag", "Ag", "Ag", "Ag", "Ag", "Ag", "Ag", "Ag", "Ag", "Ag", "Ag", "Ag", "Ag", "Ag", "Ag", "Ag", "Ag", "Ag", "Ag", "Ag", "Ag", "Ag", "Ag", "Ag", "Ag", "Ag", "Ag", "Ag", "Ag", "Ag", "Ag", "Ag", "Ag", "Ag", "Ag", "Ag", "Ag", "Ag", "Ag", "Ag", "Ag", "Ag", "Ag", "Ag", "Ag", "Ag", "Ag", "Ag", "Ag", "Ag", "Ag", "Ag", "Ag", "Ag", "Ag", "Ag", "Ag", "Ag", "Ag", "Ag", "Ag", "Ag", "Ag", "Ag", "Ag", "Ag"], "positions_A": [[-12.589, 20.41, 22.229], [-10.662, 22.339, 23.61], [-10.664, 22.343, 19.715], [-12.589, 22.338, 20.96], [-10.66, 20.41, 20.959], [-12.592, 20.411, 18.34], [-12.585, 24.263, 22.231], [-10.663, 26.188, 23.61], [-10.662, 26.19, 19.7], [-12.586, 26.184, 20.95], [-10.661, 24.262, 20.956], [-12.587, 24.232, 18.272], [-12.591, 28.109, 22.231], [-10.662, 30.034, 23.61], [-10.659, 30.026, 19.713], [-12.587, 30.036, 20.96], [-10.661, 28.111, 20.956], [-12.579, 28.11, 18.274], [-8.736, 16.558, 22.234], [-6.81, 18.482, 23.611], [-6.811, 18.473, 19.704], [-8.735, 18.483, 20.958], [-6.81, 16.559, 20.959], [-8.73, 16.542, 18.277], [-8.738, 20.409, 22.231], [-6.811, 22.338, 23.61], [-6.811, 22.334, 19.717], [-8.736, 22.337, 20.96], [-6.813, 20.411, 20.956], [-8.736, 20.418, 18.264], [-8.732, 24.265, 22.23], [-6.811, 26.19, 23.611], [-6.812, 26.196, 19.705], [-8.738, 26.191, 20.953], [-6.81, 24.263, 20.958], [-8.74, 24.266, 18.282], [-8.738, 28.112, 22.233], [-6.81, 30.035, 23.612], [-6.805, 30.031, 19.71], [-8.735, 30.036, 20.959], [-6.81, 28.113, 20.958], [-8.734, 28.135, 18.266], [-4.884, 12.707, 22.232], [-2.959, 14.638, 23.612], [-2.965, 14.64, 19.714], [-4.886, 14.636, 20.961], [-2.962, 12.708, 20.959], [-4.886, 12.707, 18.274], [-4.883, 16.561, 22.233], [-2.958, 18.484, 23.61], [-2.958, 18.482, 19.701], [-4.886, 18.484, 20.952], [-2.96, 16.56, 20.956], [-4.897, 16.568, 18.273], [-4.888, 20.407, 22.229], [-2.958, 22.33, 23.61], [-2.956, 22.333, 19.717], [-4.884, 22.334, 20.961], [-2.959, 20.408, 20.956], [-4.893, 20.423, 18.3], [-4.882, 24.263, 22.23], [-2.96, 26.192, 23.612], [-2.96, 26.199, 19.709], [-4.883, 26.188, 20.957], [-2.956, 24.26, 20.959], [-4.874, 24.25, 18.315], [0.011, -0.022, 15.723], [-1.102, 2.753, 15.706], [1.368, 7.16, 15.708], [-2.215, 5.518, 15.735], [-5.786, 3.865, 15.717], [0.282, 9.893, 15.725], [-3.297, 8.245, 15.744], [-6.876, 6.607, 15.71], [-0.817, 12.652, 15.685], [-4.394, 10.994, 15.708], [-7.96, 9.35, 15.71], [-5.513, 13.778, 15.715], [-9.092, 12.102, 15.695], [-6.606, 16.511, 15.754], [-9.221, 7.146, 14.334], [-10.316, 9.903, 14.335], [-7.836, 14.317, 14.335], [0.13, 4.952, 14.329], [-3.437, 3.307, 14.336], [2.619, 9.357, 14.332], [-0.972, 7.698, 14.332], [-4.531, 6.063, 14.33], [1.517, 12.093, 14.33], [-2.065, 10.449, 14.336], [-5.634, 8.804, 14.327], [-3.166, 13.214, 14.334], [-6.739, 11.551, 14.336], [-4.27, 15.955, 14.332], [-6.878, 6.602, 12.861], [-7.978, 9.354, 12.861], [-5.502, 13.755, 12.861], [-9.078, 12.105, 12.861], [-1.1, 2.751, 12.861], [-6.602, 16.506, 12.861], [1.376, 7.153, 12.861], [-2.201, 5.502, 12.861], [0.0, 0.0, 12.861], [0.275, 9.904, 12.861], [-3.301, 8.253, 12.861], [-0.825, 12.655, 12.861], [-4.402, 11.004, 12.861], [-5.777, 3.852, 12.861], [-4.539, 6.052, 11.393], [-5.64, 8.803, 11.393], [-3.164, 13.205, 11.393], [-6.74, 11.554, 11.393], [-10.316, 9.904, 11.393], [-4.264, 15.956, 11.393], [-7.84, 14.306, 11.393], [0.138, 4.952, 11.393], [-9.216, 7.153, 11.393], [2.614, 9.354, 11.393], [-0.963, 7.703, 11.393], [1.513, 12.105, 11.393], [-2.063, 10.454, 11.393], [-3.439, 3.301, 11.393], [-2.201, 5.502, 9.948], [-3.301, 8.253, 9.948], [-0.825, 12.655, 9.948], [-4.402, 11.004, 9.948], [-7.978, 9.354, 9.948], [-5.777, 3.852, 9.948], [-5.502, 13.755, 9.948], [-9.078, 12.105, 9.948], [-6.878, 6.602, 9.948], [-6.602, 16.506, 9.948], [1.376, 7.153, 9.948], [0.0, 0.0, 9.948], [0.275, 9.904, 9.948], [-1.1, 2.751, 9.948], [0.138, 4.952, 8.45], [-0.963, 7.703, 8.45], [1.513, 12.105, 8.45], [-2.063, 10.454, 8.45], [-5.64, 8.803, 8.45], [-3.439, 3.301, 8.45], [-3.164, 13.205, 8.45], [-6.74, 11.554, 8.45], [-4.539, 6.052, 8.45], [-4.264, 15.956, 8.45], [-7.84, 14.306, 8.45], [-9.216, 7.153, 8.45], [2.614, 9.354, 8.45], [-10.316, 9.904, 8.45], [-9.078, 12.105, 7.084], [1.376, 7.153, 7.084], [0.0, 0.0, 7.084], [0.275, 9.904, 7.084], [-3.301, 8.253, 7.084], [-1.1, 2.751, 7.084], [-0.825, 12.655, 7.084], [-4.402, 11.004, 7.084], [-2.201, 5.502, 7.084], [-5.777, 3.852, 7.084], [-5.502, 13.755, 7.084], [-6.878, 6.602, 7.084], [-6.602, 16.506, 7.084], [-7.978, 9.354, 7.084]]}}], "notes_on_the_results": {"notes": ["in the slab's own method the sheet's conduction edge lies at −0.32 eV from the Fermi level, so with 0.1 eV of smearing electrons enter that band and hold the Fermi level there; the electron barrier uses HSE06's edge with its spin–orbit shift, which lies at −0.21 eV from that one", "a negative electron barrier means that there is none, and its size is overstated, by up to 0.21 eV, since in the slab's own method, which has no spin–orbit coupling, that band begins to fill so much later", "some of the sheet's atoms lie about a bond's length from the contact's, so mixed states may lie in its gap"]}, "run_times": ["starting structure from the learned potential PET-MAD, 2 runs (150 to 164 atoms): 38 to 40 s each on 16 vCPUs (Intel Xeon).", "r²SCAN+rVV10 relaxation in our DFT code, 2 runs (150 to 164 atoms): 834 to 1,386 s each on 60 vCPUs (AMD EPYC, Intel Xeon).", "r²SCAN+rVV10 single point in our DFT code, 2 runs (150 to 164 atoms): 332 to 547 s each on 60 vCPUs (AMD EPYC, Intel Xeon).", "r²SCAN+rVV10 single points on the whole and its two parts in our DFT code, 2 runs (150 to 164 atoms): 463 to 495 s each on 60 vCPUs (Intel Xeon).", "single point in r²SCAN+rVV10, in our DFT code, 2 runs (84 to 98 atoms): 93 to 235 s each on 16 vCPUs (AMD EPYC).", "HSE06 run on the free sheet of BiOCl for its spin–orbit shifts, without the coupling, started from r²SCAN, in our DFT code (6 atoms): 737 s on 16 vCPUs (Intel Xeon).", "HSE06 run on the free sheet of BiOCl for its spin–orbit shifts, with the coupling, started from r²SCAN, in our DFT code (6 atoms): 1,462 s on 16 vCPUs (Intel Xeon)."]}